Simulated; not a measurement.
{"material": "amorphous Hf₅₀Zr₃₄Al₁₆ oxynitride with 23% N", "nominal_atomic_percent": {"Al": 5.88, "Hf": 18.37, "N": 14.55, "O": 48.71, "Zr": 12.49}, "how_its_cells_were_made": "The learned potential PET-MAD-S 1.6 cooled 6 melts of about 98 atoms (starting temperature 4200 to 4400 K) at 92 to 290 K/ps, with its pressure corrected to DFT's, to 45% of their starting temperature, and then to 300 K in a few ps. VASP, in r²SCAN+rVV10 without spin, then relaxed each glass's atoms and volume at 0 K. Springs kept the hot anions from pairing. So fast a quench leaves more disorder than a real glass has, and the composition may really crystallise or unmix.", "cell": "Number 1 of 6. One cell's values scatter about the glass's.", "atoms_in_the_cell": {"Al": 6, "Hf": 18, "N": 14, "O": 48, "Zr": 12}, "structure": {"method": "A learned potential's quench, last relaxed in r²SCAN+rVV10 by our DFT code.", "cubic_cell_side_angstrom": 10.683, "positions_angstrom": {"Al": [[6.1, 9.65, 1.26], [1.49, 0.14, 7.56], [8.29, 2.69, 9.88], [2.12, 5.09, 8.89], [10.13, 0.13, 9.3], [9.2, 1.17, 1.73]], "Hf": [[6.3, 2.18, 1.66], [9.22, 8.5, 0.26], [5.19, 7.09, 3.66], [10.57, 6.84, 2.87], [4.36, 7.34, 0.47], [8.41, 2.65, 4.31], [1.48, 9.88, 0.77], [1.07, 3.58, 2.94], [7.27, 8.82, 8.36], [2.62, 3.21, 5.89], [7.49, 5.43, 2.0], [5.6, 3.78, 4.8], [8.02, 9.54, 3.67], [10.45, 3.2, 7.68], [10.33, 8.92, 5.89], [4.76, 6.49, 6.95], [2.64, 9.2, 4.46], [4.38, 9.99, 9.07]], "N": [[2.01, 2.08, 4.18], [8.18, 7.22, 9.36], [5.3, 3.43, 0.44], [0.58, 6.32, 9.41], [2.47, 3.15, 1.56], [9.15, 4.7, 8.43], [3.07, 8.88, 10.46], [5.69, 5.21, 3.22], [1.38, 1.9, 6.91], [4.55, 2.41, 6.42], [8.32, 4.31, 0.26], [1.38, 10.1, 5.67], [4.8, 2.72, 3.18], [1.64, 4.76, 4.46]], "O": [[3.69, 7.55, 5.17], [6.2, 6.72, 5.6], [2.81, 9.63, 7.88], [8.5, 8.21, 6.84], [4.02, 0.01, 4.52], [9.58, 1.87, 9.0], [5.32, 8.01, 8.14], [0.18, 8.41, 1.66], [5.85, 9.16, 10.28], [6.17, 6.22, 0.46], [9.33, 8.04, 4.2], [0.71, 7.8, 7.21], [5.32, 0.44, 1.7], [10.41, 10.34, 7.55], [1.29, 0.67, 9.41], [3.14, 6.19, 10.04], [0.86, 3.66, 9.76], [9.12, 6.69, 1.23], [9.77, 2.68, 5.83], [7.22, 7.3, 3.3], [3.69, 6.47, 2.12], [8.52, 9.91, 9.5], [10.11, 2.25, 2.93], [4.07, 4.87, 5.72], [7.99, 0.86, 3.0], [5.14, 8.49, 2.14], [2.82, 6.46, 7.61], [3.24, 3.7, 8.9], [2.13, 9.95, 2.73], [1.33, 4.56, 7.22], [6.78, 1.89, 5.09], [2.72, 0.76, 0.89], [4.13, 1.27, 9.32], [0.56, 5.24, 1.77], [6.98, 3.01, 8.81], [1.1, 7.69, 4.38], [5.93, 10.5, 7.67], [6.52, 9.66, 4.84], [7.54, 4.33, 5.27], [5.58, 5.08, 8.13], [0.27, 9.02, 9.83], [9.47, 10.53, 4.81], [7.84, 9.35, 1.57], [9.1, 5.43, 3.43], [7.97, 1.62, 0.54], [7.53, 3.46, 2.72], [10.26, 0.21, 0.73], [10.01, 6.15, 5.93]], "Zr": [[9.73, 6.6, 7.99], [3.38, 1.25, 2.77], [8.15, 6.32, 5.03], [5.04, 2.93, 8.4], [1.92, 7.87, 9.0], [2.41, 2.27, 10.25], [10.25, 5.06, 10.66], [7.16, 5.29, 9.48], [0.45, 1.15, 5.13], [1.63, 6.22, 5.8], [5.51, 0.52, 5.79], [4.19, 4.36, 1.83]]}}, "density": {"method": "The volume that VASP's r²SCAN+rVV10 gave after the learned potential's quench.", "known_error": "It was 4% from the measured density (root mean square) in 45 oxide glasses and dense films.", "g_per_cm3": 7.4}, "thermal_conductivity": {"method": "Calculated by the harmonic theory of Allen and Feldman, in r²SCAN+rVV10 without spin, by our plane-wave PAW DFT code. That relaxed the cell's atoms again at its volume, to 0.003 eV/Å, and found its force constants by perturbation theory, at 500 eV and Γ. They were interpolated to 4×4×4 wavevectors, with the long-ranged forces of the Born charges. A mode's diffusivity sums its couplings to the others by the heat flux, and we gave that sum's delta function a Gaussian's standard deviation of 1.2 meV, which is four spacings of the lower half of the modes. The modes have Bose–Einstein statistics, and the structure is frozen at every temperature. Anharmonicity, the long free paths of sound waves, any electrons' heat and a film's interfaces are left out.", "known_error": "It usually reads low, and it failed its check on films. For about 55 bulk oxide glasses at room temperature, it gave a median 0.8 of the measured value, and 0.65 to 1.1 for eight in ten. About a quarter of those were measured as diffusivities, which we multiplied by our own heat capacities. For 19 oxide and nitride films the median was 0.8 too, but that range was 0.5 to 1.6, and it predicted the changes between one laboratory's films no better than assuming none. In–Zn and In–Ga–Zn oxides read 0.45 to 0.75, and no oxide of Hf or Zr could be checked. Other temperatures are nearly unchecked, and the cold values can be much lower still, as Si₃N₄'s was at 100 K.", "cautions": ["Some of these results are doubtful; see the notes after them."], "at_300_k_w_per_m_k": 0.843, "along_x_y_and_z_at_300_k_w_per_m_k": [0.867, 0.865, 0.796], "by_temperature_w_per_m_k": {"100 K": 0.404, "150 K": 0.568, "200 K": 0.69, "250 K": 0.779, "300 K": 0.843, "400 K": 0.923, "500 K": 0.968, "600 K": 0.995}, "notes_on_the_results": {"cautions": ["In this cell, the Bragg reflections are near or over our limit for a glass, so there may be some crystalline order."]}}, "dielectric_response": {"method": "Perturbation theory in r²SCAN+rVV10 by our DFT code, on a shifted 2×2×2 mesh, with the ions' part from the harmonic modes at Γ. One soft mode can dominate that part in a cell.", "known_error": "These weren't themselves checked against measurements. In 356 oxide cells both constants were a median 2% above those of a method in VASP, whose static constant erred by about 25% against measured oxides. That one was 1.6 to 1.8 times too high for five of nine films with much La or Zr, and only 0.4 to 0.6 of the four highest measured constants, those of Nb₂O₅, SrTa₂O₆, LaLuO₃ and a bismuth borate.", "electronic_dielectric_constant": 4.96, "static_dielectric_constant": 21.6, "mean_born_charges_e": {"Al": 3.14, "Hf": 4.89, "N": -3.12, "O": -2.53, "Zr": 4.85}}, "notes_on_the_results": {"remarks": ["1 of the 6 melts showed Bragg peaks at first, and ended amorphous only when cooled again, faster."]}, "run_times": ["r²SCAN+rVV10 relaxation, perturbation theory with a field and Allen–Feldman sums in our DFT code (98 atoms): 921 s on 16 vCPUs (AMD EPYC)."]}